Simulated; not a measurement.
{"material": "amorphous SiO₂/largely crystalline HfO₂ with an oxide layer of 75% V and 25% Be", "family": "dipole layers between amorphous silica and largely crystalline hafnia", "design": {"dopant": "Be", "codopant": "V", "share": 75}, "added_cations_1e14_per_cm2": {"Be": 1.81, "V": 5.44}, "method": "Learned potentials made this structure. NEP89 quenched the two films, and PET-MAD relaxed them, and then, with every mass set to 25 u, melted the middle of the stack at 5000 K, held it at 3200 K for 4.5 ps, cooled it to 1400 K in 9 ps and then to 100 K, and relaxed it. r²SCAN at 500 eV (PAW, Γ point, dipole correction) then relaxed it for up to 12 steps, towards 0.12 eV/Å. Atoms tagged 0 stayed where the potentials put them, and those tagged 2 moved as one body. The undoped stacks' and crystalline oxides' values were calculated beforehand in the DFT code, with the same PAW files. A threshold shift is the vacuum step of a blank, which is the same stack with a layer of HfO₂, less this stack's.", "check_against_measurements": "This method missed its check: for six elements, differences between mean shifts were 0.32 V off, where 0.25 was allowed and predicting no change gives 0.44. That supports a large change's direction, and not its size. The other quantities are unchecked. No measured shift was compared for Be. No measured shift was compared for V.", "limits": "There is no silicon channel, gate metal or fixed charge, and the layer was put at the interface by hand. The potentials have no explicit long-range electrostatics. PET-MAD's energies favour large dipoles more than r²SCAN's do, so it probably exaggerates differences between layers. The slab's free faces can set its gap. The melt's height is fixed by an assumed volume for each oxide, which the added thickness mostly repeats.", "note": "This is one small glass. Its step scatters from glass to glass by 0.6 to 1.2 V, depending on the layer, so only the mean of many is a prediction. A state's shares are as the DFT code divides it among the atoms, and another division would give other shares.", "zero_of_the_shifts": "The blank only adds HfO₂ to HfO₂, which should shift nothing, yet its vacuum step lies 0.26 ± 0.05 V from that of the stack with no layer, for an unknown cause. So the zero of these shifts is unsure by about that much, and those from the blank were mostly more negative than the measured ones.", "threshold_shift_of_all_cells_V": {"mean": 0.0, "standard_error": 0.072, "cells": 127, "mean_from_the_stack_with_no_layer": 0.265}, "r2SCAN": {"vacuum_step_hafnia_less_silica_eV": -1.846, "slab_gap_eV": 1.496, "highest_filled_state_shares": {"O": 0.95, "Si": 0.04, "Hf": 0.0, "Be": 0.0, "V": 0.01}, "lowest_empty_state_shares": {"O": 0.24, "Si": 0.0, "Hf": 0.04, "Be": 0.0, "V": 0.72}, "threshold_shift_V": 0.069, "largest_force_left_eV_per_angstrom": 0.071, "dopants": {"Be": {"effective_coordination_number": 3.87, "oxygen_bond_angstrom": 1.627, "share_of_its_oxygens_on_Si": 0.0, "share_of_its_oxygens_on_Hf": 0.71}, "V": {"effective_coordination_number": 3.98, "oxygen_bond_angstrom": 1.724, "share_of_its_oxygens_on_Si": 0.28, "share_of_its_oxygens_on_Hf": 0.64}}, "Si_O_Si_bridges": 43, "oxygens_on_one_Si": 11, "O_O_bonds": 0}, "structure_from_the_learned_potentials": {"cell_angstrom": [10.5, 10.5, 30.0], "elements": "O O Si O Si Si Si O O O O Si O O O O O O O Si O Si O Si O Si Si O O Si O Si O O O O O Si O O Si O Si Si O O Si O O O O Si Si O O O Si O Si O O O O O O O O Si O Si Si O O O O O Hf O O Hf Hf Hf O O Hf O O O O O Hf O O Hf Hf Hf Hf O O O O O Hf O Hf O O O Hf O O O O O O O Hf Hf Hf Hf Hf O Hf Hf O O O O O O Hf O O Hf O O O Hf O O Hf O O O O Be Be V V O V O O O O O O O O O O O V O O O V O V", "tags": "1010111001001001011010101001001001000011101110100000010011100111011000101121211111112112222112121211112112212112222211111121211111112111122111111111111111111111111111111", "positions_angstrom": [[6.774, 1.55, 12.496], [4.858, 1.587, 7.78], [5.155, 7.199, 9.583], [4.294, 5.002, 6.858], [0.181, 2.078, 11.453], [5.317, 1.173, 13.055], [4.834, 7.706, 14.568], [9.667, 4.363, 6.263], [8.791, 8.791, 8.406], [1.41, 2.697, 12.331], [9.619, 6.216, 7.926], [8.195, 3.984, 6.884], [4.659, 6.549, 10.974], [8.882, 0.385, 5.312], [7.023, 5.058, 6.527], [10.221, 3.053, 10.233], [2.601, 3.229, 6.047], [2.075, 2.766, 14.845], [7.551, 2.361, 10.397], [2.325, 1.642, 6.148], [0.8, 0.541, 11.156], [7.65, 1.052, 6.157], [10.208, 10.435, 13.506], [9.894, 7.629, 8.662], [4.438, 9.853, 18.108], [5.708, 5.776, 7.115], [1.197, 8.036, 6.387], [9.579, 3.075, 15.737], [0.794, 8.129, 7.984], [0.125, 5.529, 6.832], [3.717, 0.732, 9.871], [8.999, 10.402, 8.412], [2.305, 1.253, 7.751], [3.198, 8.796, 11.213], [0.942, 1.291, 5.405], [7.701, 0.554, 7.709], [5.988, 5.991, 8.703], [3.509, 1.893, 8.658], [9.28, 1.788, 12.208], [5.472, 8.829, 9.993], [3.439, 7.257, 11.801], [0.524, 9.231, 5.534], [4.329, 9.888, 10.665], [2.491, 2.099, 13.435], [6.011, 6.824, 15.247], [8.339, 3.732, 8.48], [0.55, 6.998, 11.581], [3.242, 3.494, 8.667], [4.696, 9.592, 7.224], [5.389, 7.23, 6.454], [7.774, 2.646, 6.104], [4.857, 0.524, 6.522], [4.173, 8.086, 7.131], [8.35, 4.87, 10.827], [3.883, 7.493, 8.625], [3.593, 0.827, 5.539], [8.617, 3.484, 10.017], [0.126, 1.35, 17.121], [8.572, 5.555, 12.259], [1.544, 5.079, 7.492], [6.196, 0.616, 5.624], [8.87, 0.335, 9.998], [0.772, 8.346, 12.467], [10.237, 7.373, 10.23], [0.556, 6.672, 5.766], [4.876, 10.495, 12.031], [2.07, 6.446, 11.455], [10.387, 0.167, 5.892], [2.803, 8.039, 6.27], [2.924, 4.26, 7.262], [8.002, 1.106, 11.391], [10.269, 0.291, 7.502], [4.984, 2.75, 21.483], [8.516, 1.064, 21.846], [6.071, 4.493, 22.865], [7.674, 4.357, 18.406], [1.796, 6.239, 23.842], [5.177, 6.229, 21.022], [2.512, 2.739, 21.949], [1.626, 6.316, 20.098], [3.545, 8.164, 17.712], [7.625, 7.516, 16.269], [4.819, 6.757, 18.062], [8.454, 7.983, 21.882], [9.481, 0.99, 23.619], [1.812, 9.539, 18.183], [7.85, 9.871, 12.052], [6.069, 0.992, 22.872], [8.267, 2.74, 23.966], [3.125, 7.991, 23.803], [6.959, 6.245, 22.246], [2.582, 0.6, 16.349], [5.858, 8.685, 13.61], [1.796, 9.736, 23.845], [4.032, 8.04, 21.907], [6.959, 2.741, 22.247], [1.478, 2.821, 20.093], [8.265, 6.234, 23.962], [6.804, 9.286, 16.52], [0.585, 4.626, 20.721], [10.487, 4.484, 17.888], [10.07, 6.442, 19.167], [9.483, 4.491, 23.607], [0.575, 0.916, 20.521], [9.284, 4.65, 19.81], [3.121, 0.988, 23.793], [0.044, 2.732, 22.903], [8.581, 0.605, 15.509], [6.959, 9.742, 22.25], [8.496, 4.282, 21.798], [2.648, 6.32, 21.992], [8.264, 9.736, 23.972], [0.043, 6.238, 22.906], [0.043, 9.736, 22.915], [6.068, 7.992, 22.874], [0.756, 4.486, 24.679], [3.965, 4.465, 21.859], [4.064, 0.997, 21.953], [1.031, 3.292, 16.454], [6.159, 5.858, 19.065], [6.68, 0.682, 16.156], [6.939, 2.971, 15.584], [9.481, 7.991, 23.615], [8.869, 8.065, 19.838], [3.123, 4.492, 23.791], [0.463, 7.99, 20.757], [3.154, 1.116, 20.002], [2.553, 9.735, 21.961], [8.164, 4.515, 13.425], [5.51, 1.811, 17.592], [3.685, 1.136, 18.072], [5.011, 9.757, 21.417], [0.756, 0.991, 24.688], [9.001, 0.89, 19.804], [7.731, 6.146, 20.39], [1.857, 6.767, 18.029], [7.169, 2.304, 20.122], [1.795, 2.737, 23.84], [0.755, 7.985, 24.687], [7.628, 9.748, 20.29], [1.391, 9.62, 20.196], [2.932, 4.59, 20.121], [9.865, 2.739, 19.603], [9.872, 9.674, 19.089], [1.138, 5.288, 15.904], [9.427, 9.972, 14.84], [9.144, 1.653, 16.541], [1.096, 10.445, 16.824], [1.0, 10.076, 12.593], [3.034, 8.019, 20.025], [6.692, 2.897, 18.587], [8.059, 5.395, 15.977], [4.062, 2.271, 13.036], [7.529, 7.301, 18.276], [9.773, 7.214, 16.618], [10.141, 5.959, 12.416], [3.844, 7.165, 13.37], [8.05, 1.587, 17.813], [8.468, 8.611, 14.462], [5.378, 3.921, 18.99], [0.293, 9.525, 15.722], [5.475, 0.721, 14.608], [0.39, 6.108, 17.208], [7.72, 6.972, 12.31], [2.283, 0.431, 13.424], [2.16, 2.715, 18.111], [7.472, 8.563, 13.034], [3.853, 8.239, 15.734], [8.158, 3.988, 15.127]]}, "structure_after_r2SCAN": {"cell_angstrom": [10.5, 10.5, 30.0], "elements": "O O Si O Si Si Si O O O O Si O O O O O O O Si O Si O Si O Si Si O O Si O Si O O O O O Si O O Si O Si Si O O Si O O O O Si Si O O O Si O Si O O O O O O O O Si O Si Si O O O O O Hf O O Hf Hf Hf O O Hf O O O O O Hf O O Hf Hf Hf Hf O O O O O Hf O Hf O O O Hf O O O O O O O Hf Hf Hf Hf Hf O Hf Hf O O O O O O Hf O O Hf O O O Hf O O Hf O O O O Be Be V V O V O O O O O O O O O O O V O O O V O V", "tags": "1010111001001001011010101001001001000011101110100000010011100111011000101121211111112112222112121211112112212112222211111121211111112111122111111111111111111111111111111", "positions_angstrom": [[6.973, 1.53, 12.556], [4.858, 1.587, 7.78], [5.187, 7.214, 9.549], [4.294, 5.002, 6.858], [0.327, 2.079, 11.349], [5.469, 1.179, 12.992], [4.951, 7.688, 14.461], [9.667, 4.363, 6.263], [8.791, 8.791, 8.406], [1.596, 2.704, 12.165], [9.619, 6.216, 7.926], [8.195, 3.984, 6.884], [4.745, 6.581, 10.957], [8.882, 0.385, 5.312], [7.023, 5.058, 6.527], [10.318, 3.039, 10.138], [2.601, 3.229, 6.047], [2.212, 2.753, 14.694], [7.649, 2.413, 10.451], [2.325, 1.642, 6.148], [0.922, 0.535, 11.04], [7.65, 1.052, 6.157], [10.394, 10.461, 13.406], [9.894, 7.629, 8.662], [4.583, 9.848, 17.972], [5.708, 5.776, 7.115], [1.197, 8.036, 6.387], [9.706, 3.062, 15.584], [0.794, 8.129, 7.984], [0.125, 5.529, 6.832], [3.73, 0.739, 9.866], [8.999, 10.402, 8.412], [2.305, 1.253, 7.751], [3.304, 8.837, 11.233], [0.942, 1.291, 5.405], [7.701, 0.554, 7.709], [5.988, 5.991, 8.703], [3.509, 1.893, 8.658], [9.457, 1.801, 12.162], [5.53, 8.836, 9.915], [3.511, 7.268, 11.764], [0.524, 9.231, 5.534], [4.42, 9.91, 10.611], [2.66, 2.11, 13.284], [6.133, 6.801, 15.123], [8.339, 3.732, 8.48], [0.642, 7.007, 11.537], [3.242, 3.494, 8.667], [4.696, 9.592, 7.224], [5.389, 7.23, 6.454], [7.774, 2.646, 6.104], [4.857, 0.524, 6.522], [4.173, 8.086, 7.131], [8.516, 4.917, 10.744], [3.883, 7.493, 8.625], [3.593, 0.827, 5.539], [8.717, 3.5, 9.987], [0.254, 1.333, 16.971], [8.702, 5.572, 12.185], [1.544, 5.079, 7.492], [6.196, 0.616, 5.624], [8.923, 0.366, 9.982], [0.896, 8.347, 12.422], [10.268, 7.388, 10.228], [0.556, 6.672, 5.766], [5.09, 10.543, 11.904], [2.156, 6.461, 11.353], [10.387, 0.167, 5.892], [2.803, 8.039, 6.27], [2.924, 4.26, 7.262], [8.142, 1.138, 11.384], [10.269, 0.291, 7.502], [5.125, 2.733, 21.298], [8.653, 1.047, 21.665], [6.208, 4.474, 22.682], [7.819, 4.317, 18.247], [1.933, 6.22, 23.659], [5.316, 6.206, 20.839], [2.654, 2.728, 21.772], [1.764, 6.294, 19.926], [3.685, 8.157, 17.585], [7.759, 7.494, 16.127], [4.966, 6.746, 17.904], [8.583, 7.96, 21.703], [9.618, 0.972, 23.437], [1.959, 9.538, 18.046], [7.988, 9.864, 12.001], [6.207, 0.974, 22.689], [8.404, 2.721, 23.784], [3.263, 7.972, 23.62], [7.096, 6.226, 22.064], [2.697, 0.567, 16.185], [5.951, 8.675, 13.498], [1.934, 9.718, 23.662], [4.175, 8.022, 21.736], [7.097, 2.723, 22.064], [1.605, 2.802, 19.923], [8.402, 6.216, 23.779], [6.968, 9.267, 16.402], [0.719, 4.612, 20.558], [10.646, 4.474, 17.734], [10.216, 6.432, 18.99], [9.62, 4.472, 23.424], [0.703, 0.898, 20.359], [9.428, 4.638, 19.633], [3.259, 0.97, 23.61], [0.182, 2.714, 22.721], [8.72, 0.596, 15.354], [7.097, 9.724, 22.067], [8.631, 4.256, 21.617], [2.791, 6.3, 21.816], [8.402, 9.718, 23.79], [0.181, 6.219, 22.723], [0.181, 9.718, 22.732], [6.206, 7.974, 22.691], [0.894, 4.467, 24.497], [4.096, 4.441, 21.679], [4.206, 0.979, 21.778], [1.156, 3.284, 16.288], [6.285, 5.827, 18.901], [6.822, 0.652, 16.031], [7.053, 2.952, 15.472], [9.619, 7.972, 23.433], [8.998, 8.052, 19.656], [3.261, 4.474, 23.609], [0.602, 7.968, 20.602], [3.285, 1.1, 19.838], [2.704, 9.715, 21.791], [8.251, 4.507, 13.314], [5.648, 1.774, 17.453], [3.81, 1.113, 17.912], [5.154, 9.737, 21.236], [0.893, 0.972, 24.506], [9.147, 0.878, 19.617], [7.87, 6.112, 20.217], [1.994, 6.761, 17.863], [7.291, 2.261, 19.95], [1.932, 2.719, 23.657], [0.892, 7.966, 24.504], [7.768, 9.734, 20.112], [1.524, 9.602, 20.048], [3.072, 4.576, 19.931], [10.008, 2.728, 19.436], [10.014, 9.652, 18.914], [1.258, 5.275, 15.74], [9.569, 9.963, 14.701], [9.282, 1.64, 16.38], [1.22, 10.421, 16.681], [1.161, 10.074, 12.473], [3.176, 8.002, 19.858], [6.824, 2.866, 18.419], [8.182, 5.371, 15.859], [4.24, 2.298, 12.932], [7.665, 7.285, 18.13], [9.897, 7.207, 16.47], [10.263, 5.966, 12.407], [3.904, 7.135, 13.328], [8.202, 1.575, 17.659], [8.603, 8.614, 14.35], [5.51, 3.896, 18.816], [0.428, 9.496, 15.577], [5.551, 0.686, 14.538], [0.525, 6.102, 17.048], [7.837, 6.975, 12.226], [2.463, 0.446, 13.264], [2.28, 2.685, 17.943], [7.581, 8.558, 12.947], [4.001, 8.268, 15.626], [8.267, 3.965, 15.002]]}, "run_times": ["melt and quench of 2 cells with the learned potential PET-MAD, 64 runs (169 atoms): 3,076 to 5,686 s each on 4 vCPUs (AMD EPYC, Intel Xeon).", "r²SCAN relaxation, 127 runs (169 atoms): 107 to 1,197 s each on 16 vCPUs (AMD EPYC, Intel Xeon).", "HSE06 single point, 4 runs (169 atoms): 589 to 665 s each on 16 vCPUs (AMD EPYC)."]}